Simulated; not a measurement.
{"formula": "ErPdSb", "space_group": "F-43m", "property": "relaxed structure and ground state", "method": {"name": "revTPSS", "program": "VASP 6.6.1", "in_general": "The crystal is relaxed with density functional theory in VASP, a plane-wave PAW code, using revTPSS, a meta-GGA functional, with spin. DFT starts from a learned potential's guess (PET-MAD or PET-OMat) where that lies near the starting structure, and from the starting structure too where the guess goes far. A few collinear magnetic orders are tried wherever a moment survives, and the relaxation keeps the starting symmetry unless such an order lowers it. All this is at 0 K, for perfectly ordered crystals, without zero-point energy, spin–orbit coupling, a Hubbard U or long-range dispersion forces. VASP gives the energies, forces and stresses, and our own optimiser moves the atoms and the cell, with the stress corrected for the finite cutoff.", "caveats": ["Holding 4f in the core can leave false steps in formation energy against La and Lu, which keep it in the valence. We haven't measured them in revTPSS. A frozen 4f shell overstates the lanthanides' contraction. In our r²SCAN tests against measured cells, insulators' volumes were typically 2% too large with Pr or Nd and 1 to 2% too small with Dy to Tm, against 0.5% too large with Y, La or Lu.", "In our tests this functional took one or more elements, which it isn't run on, to energies that seem too low by over 0.1 eV per atom. A compound could do the same.", "Our PAW files hold the 4f electrons of Er in the core, as those of a trivalent ion, so its 4f moments and levels are left out unless a method treats that shell by name."]}, "notes": ["Er is calculated as trivalent, with its 4f electrons held in the core, so their moment and levels are left out.", "Holding 4f in the core can leave false steps in formation energy against La and Lu, which keep it in the valence. We haven't measured them in revTPSS. A frozen 4f shell overstates the lanthanides' contraction. In our r²SCAN tests against measured cells, insulators' volumes were typically 2% too large with Pr or Nd and 1 to 2% too small with Dy to Tm, against 0.5% too large with Y, La or Lu."], "values": {"volume_Å3_per_atom": 22.64, "density_g_per_cm3": 9.67, "formation_energy_eV_per_atom": -1.109, "band_gap_eV": 0.13, "least_direct_gap_eV": 0.97, "magnetic_order_without_4f_moments": "none"}, "structure": {"cell": {"a": 6.477}, "sites": [["Er", "4a", 0, 0, 0], ["Pd", "4c", 0.25, 0.25, 0.25], ["Sb", "4b", 0.5, 0.5, 0.5]], "relaxed_in": "revTPSS", "starting_structure": "a calculated one from the Materials Project", "before_relaxation": {"space_group": "F-43m", "cell": {"a": 6.524}, "sites": [["Er", "4a", 0, 0, 0], ["Pd", "4c", 0.25, 0.25, 0.25], ["Sb", "4b", 0.5, 0.5, 0.5]]}}, "notes_on_the_results": {"notes": ["Relaxed ErPdSb: space group F-43m, 3 atoms in the primitive cell, 22.64 Å³ per atom, 9.67 g/cm³", "Neighbours: Er has 4 Pd at 2.80 Å and 6 Sb at 3.24 Å. Pd has 4 Sb at 2.80 Å and 4 Er at 2.80 Å. Sb has 4 Pd at 2.80 Å and 6 Er at 3.24 Å.", "Formation energy: −1.109 eV per atom, from hcp Er (space group P6_3/mmc), fcc Pd (space group Fm-3m, ferromagnetic in revTPSS, unlike the real metal) and rhombohedral Sb (space group R-3m).", "Magnetism: no moments survive from a start with parallel spins. Er's 4f moment is left out, since its 4f electrons are held in the core.", "Band gap (revTPSS): 0.13 eV, indirect, from Γ to X. The least direct gap is 0.97 eV, at a point near k = (0.1, 0.04, 0.01). Here k is in the reciprocal axes of the conventional cell."]}, "run_times": {"this_calculation": ["VASP, revTPSS single point, 3 runs (3 atoms): from 40 s (7×7×7 k-mesh) to 57 s (4×4×4 k-mesh, spin-polarised, light settings) on 4 vCPUs (AMD EPYC), summing to 2.5 min.", "The learned potential PET-OMat, finite-difference Hessian to precondition DFT's relaxation (3 atoms): 15 s on 4 vCPUs (AMD EPYC).", "VASP, revTPSS relaxation (3 atoms, 5×5×5 k-mesh, 3 steps): 69 s on 4 vCPUs (AMD EPYC).", "VASP, revTPSS single point with band energies (3 atoms, 7×7×7 k-mesh, bands at 99 k-points): 3.8 min on 4 vCPUs (AMD EPYC).", "Together these used 31 vCPU-minutes."]}}